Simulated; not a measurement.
{"formula": "YbAcON", "space_group": "Pca2_1", "property": "relaxed structure and formation energy", "method": {"name": "r²SCAN", "program": "dft", "known_error": "On compounds other than oxides and halides in our tests, it missed measured formation enthalpies by 0.06 eV per atom and volumes by 1.6% on average."}, "notes": ["The hull is built from a list of measured and predicted phases of these elements, in the same method. Most of those were relaxed by a learned potential and then loosely by DFT, which in a few left the potential's cell as it was.", "The formation energy is relative to fcc Yb, fcc Ac, O₂ molecules and N₂ molecules.", "Our list of phases has no other structure of this formula, so none was compared.", "r²SCAN binds trivalent Yb too weakly, by about 0.6 eV for each Yb atom beyond its usual error, and divalent YbCl₂ by 0.4, in our tests against measurement.", "Actinium has no stable isotope, so this crystal is radioactive.", "With spin–orbit coupling a gap in r²SCAN is usually too narrow, so it needn't be nearer the real one than the gap without."], "caution": "Some of these results are doubtful; see the notes after them.", "values": {"formation_energy_eV_per_atom": -2.213, "energy_above_hull_meV_per_atom": 111, "cohesive_energy_eV_per_atom": 5.51, "band_gap_eV": 0.17, "gap_is_direct": true, "least_direct_gap_eV": 0.17, "density_g_per_cm3": 8.77, "volume_Å3_per_atom": 20.36, "magnetic_order": "none", "formation_energy_with_spin_orbit_eV_per_atom": -2.217, "band_gap_with_spin_orbit_eV": 0.0, "states_at_fermi_level_with_spin_orbit_per_eV_per_atom": null, "dimensions_of_bonding": 3, "is_polar": true, "nearest_neighbours_Å": {"Yb–O": 2.22, "Yb–N": 2.3, "Ac–N": 2.51}, "neighbours": {"Yb": "3 O (1 at 2.22 and 2 at 2.24 Å) and 1 N at 2.30 Å [YbO₃N tetrahedron, angles 102 to 116°]", "Ac": "4 N (3 at 2.51 to 2.64 and 1 at 3.18 Å) and 1 O at 2.54 Å [distorted AcN₄O trigonal bipyramid]", "O": "3 Yb (1 at 2.22 and 2 at 2.24 Å) and 1 Ac at 2.54 Å", "N": "1 Yb at 2.30 Å and 4 Ac (3 at 2.51 to 2.64 and 1 at 3.18 Å)"}, "shortest_distances_of_other_pairs_Å": {"Yb–Yb": 3.62, "Yb–Ac": 3.67, "Ac–Ac": 3.85}, "lowest_mixture_of_other_formulas": [{"formula": "Yb3ON2", "space_group": "Immm", "share_of_atoms": 0.5, "formation_energy_eV_per_atom": -2.207, "structure_is_by_analogy": true}, {"formula": "Ac2O3", "space_group": "P-3m1", "share_of_atoms": 0.25, "formation_energy_eV_per_atom": -3.6, "structure_is_from": "the Materials Project"}, {"formula": "Ac6ON5", "space_group": "C2/m", "share_of_atoms": 0.2, "formation_energy_eV_per_atom": -1.598, "structure_is_from": "Alexandria"}, {"formula": "Ac", "space_group": "P6_3/mmc", "share_of_atoms": 0.05, "formation_energy_eV_per_atom": -0.018, "lies_below_the_elements_reference": true, "structure_is_from": "the Materials Project"}], "energy_above_that_mixture_meV_per_atom": 111}, "structure": {"cell": {"a": 6.641, "b": 8.426, "c": 5.823}, "sites": [["Yb", "4a", 0.0777, 0.112, 0], ["Ac", "4a", 0.0587, 0.6421, 0.0045], ["O", "4a", 0.1032, 0.0961, 0.6206], ["N", "4a", 0.0652, 0.6424, 0.5512]], "relaxed_in": "r²SCAN", "before_relaxation": {"source": "a calculated one from the Open Quantum Materials Database", "space_group": "Pca2_1", "cell": {"a": 6.699, "b": 8.246, "c": 5.849}, "sites": [["Yb", "4a", 0.082, 0.1103, 0], ["Ac", "4a", 0.0607, 0.6427, 0.0055], ["O", "4a", 0.1008, 0.0989, 0.6191], ["N", "4a", 0.072, 0.6378, 0.5679]]}}, "notes_on_the_results": {"notes": ["One compound that might be among its lowest competing phases, YbAc₉ (structure by analogy, space group Amm2, with 20 atoms in its primitive cell), went uncalculated, so the energy above the hull may be too low.", "DFT reaches this structure both by itself and after a learned potential has taken the relaxation's first steps. No distortion of lower symmetry was looked for, except any that an order of spins or orbitals brings, so the crystal may be unstable against one.", "The values with spin–orbit coupling rest on a further run, with no atom moved. All the others leave it out. The states vary steeply with energy near the Fermi level, so their average can be far from the density at that level itself.", "With a gap as narrow as this crystal's, r²SCAN can put the wrong valley lowest, as it does in Ge.", "Through its 3 O and 1 N, Yb shares an edge with 1 Ac, and corners with 6 Yb (Yb–O–Yb 109 to 117°) and 5 Ac. Through its 1 O and 4 N, Ac shares edges with 1 Yb and 4 Ac, and corners with 5 Yb and 4 Ac (Ac–N–Ac 108 to 178°).", "No moments survive from a start with parallel spins.", "The band gap is direct, at Γ. r²SCAN puts ytterbium's filled 4f states too high, so the real gap may be much wider than r²SCAN's.", "With spin–orbit coupling any gap is at most 0.03 eV."]}, "run_times": {"relaxation_and_ground_state": ["The learned potential PET-MAD, first guess at the structure, which DFT may not use (16 atoms): 16 s on 4 vCPUs (AMD EPYC).", "r²SCAN single point, 6 runs (16 atoms): from 97 s (36 k-points, light settings) to 6.1 min (36 k-points, spin-polarised) on 4 vCPUs (Intel Xeon), summing to 25 min.", "r²SCAN single point, 2 runs (16 atoms, 192 k-points): 78 to 96 s each on 16 vCPUs.", "r²SCAN relaxation, 2 runs (16 atoms): 78 s (72 k-points, 2 steps) and 7.9 min (120 k-points, 14 steps) on 16 vCPUs (Intel Xeon).", "r²SCAN relaxation (16 atoms, 36 k-points, 7 steps): 7.0 min on 4 vCPUs (Intel Xeon).", "r²SCAN single point with band energies (16 atoms, 72 k-points, bands at 90 k-points): 78 s on 16 vCPUs (Intel Xeon).", "r²SCAN single point with band energies (16 atoms, 72 k-points, bands at 4 k-points): 3.7 min on 4 vCPUs (Intel Xeon).", "r²SCAN+SOC single point with band energies (16 atoms, 36 k-points, bands at 14 k-points): 7.5 min on 16 vCPUs (Intel Xeon).", "r²SCAN+SOC single point with density of states (16 atoms, 64 k-points, 512-point k-mesh for the density of states): 15 min on 16 vCPUs (Intel Xeon).", "Together these used 12 vCPU-hours."]}}